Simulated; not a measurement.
{"formula": "V4CuAuC2", "space_group": "P-6m2", "property": "relaxed structure and formation energy", "method": {"name": "r²SCAN", "program": "dft", "known_error": "On alloys and other crystals with few anions or none in our tests, it missed measured formation enthalpies by 0.05 eV per atom and volumes by 1.5% on average. Its competing phases and elements may have used any of our builds. Put on one zero, their energies agreed within 0.13 meV per atom in nine of ten, but about one magnetic run in fifty ended in another state."}, "notes": ["A learned potential took the relaxation's first steps, and DFT finished it. No distortion of lower symmetry was looked for, except any that an order of spins or orbitals brings, so the crystal may be unstable against one.", "The values with spin–orbit coupling rest on a further run, with no atom moved. All the others leave it out.", "The hull is built from a list of measured and predicted phases of these elements, in the same method. Most of those were relaxed by a learned potential and then loosely by DFT, which in a few left the potential's cell as it was.", "In our tests the cohesive energies of 22 transition metals missed by 0.4 eV per atom on average, and a compound carries its elements' errors in proportion.", "The states at the Fermi level are averaged over about 0.1 eV.", "A label such as V1 counts that element's sites, in the structure's order.", "Our list of phases has no other structure of this formula, so none was compared."], "structure": {"cell": {"a": 2.902, "c": 12.998}, "sites": [["V", "2g", 0, 0, 0.3262], ["V", "2h", "1/3", "2/3", 0.1589], ["Cu", "1a", 0, 0, 0], ["Au", "1d", "1/3", "2/3", 0.5], ["C", "2i", "2/3", "1/3", 0.2426]], "relaxed_in": "r²SCAN", "before_relaxation": {"source": "a calculated one from the Open Quantum Materials Database", "space_group": "P-6m2", "cell": {"a": 2.92, "c": 13.066}, "sites": [["V", "2g", 0, 0, 0.3259], ["V", "2h", "1/3", "2/3", 0.1597], ["Cu", "1a", 0, 0, 0], ["Au", "1d", "1/3", "2/3", 0.5], ["C", "2i", "2/3", "1/3", 0.2427]]}}, "values": {"formation_energy_eV_per_atom": -0.349, "energy_above_hull_meV_per_atom": 95, "cohesive_energy_eV_per_atom": 5.5, "band_gap_eV": 0.0, "states_at_fermi_level_per_eV_per_atom": 0.71, "unenhanced_sommerfeld_coefficient_mJ_per_K2_per_mol_of_atoms": 1.66, "density_g_per_cm3": 8.55, "volume_Å3_per_atom": 11.85, "magnetic_order": "none", "formation_energy_with_spin_orbit_eV_per_atom": -0.357, "band_gap_with_spin_orbit_eV": 0.0, "states_at_fermi_level_with_spin_orbit_per_eV_per_atom": 0.71, "dimensions_of_bonding": 3, "is_polar": false, "nearest_neighbours_Å": {"V–C": 2.0, "V–Cu": 2.66, "V–Au": 2.81}, "neighbours": {"V1": "3 C at 2.00 Å, 9 V (3 at 2.75 and 6 at 2.90 Å) and 3 Au at 2.81 Å", "V2": "3 C at 2.00 Å, 3 Cu at 2.66 Å and 9 V (3 at 2.75 and 6 at 2.90 Å)", "Cu": "6 V at 2.66 Å and 6 Cu at 2.90 Å [anticuboctahedron]", "Au": "6 V at 2.81 Å and 6 Au at 2.90 Å [anticuboctahedron]", "C": "6 V at 2.00 Å [CV₆ octahedron, angles 87 to 93°]"}, "lowest_mixture_of_other_formulas": [{"formula": "V2C", "space_group": "Pnma", "share_of_atoms": 0.594, "formation_energy_eV_per_atom": -0.572, "structure_is_by_analogy": true}, {"formula": "Cu3Au", "space_group": "Pm-3m", "share_of_atoms": 0.167, "formation_energy_eV_per_atom": -0.041, "structure_is_from": "the Materials Project"}, {"formula": "VAu2", "space_group": "Immm", "share_of_atoms": 0.125, "formation_energy_eV_per_atom": -0.168, "structure_is_from": "the Materials Project"}, {"formula": "V6C5", "space_group": "P3_112", "share_of_atoms": 0.115, "formation_energy_eV_per_atom": -0.662, "structure_is_from": "the Materials Project"}], "energy_above_that_mixture_meV_per_atom": 95}, "notes_on_the_results": {"notes": ["Through its 3 C, each V shares edges with 3 V, and corners with 9 V (V–C–V 93 to 180°). That count leaves out Cu and Au.", "The formation energy is relative to bcc V, fcc Cu, fcc Au and graphite.", "The V₂C in the mixture lies 9 meV per atom below a measured form, which is in space group Pbcn (COD 1533881).", "No lower state came from starting with parallel or opposed spins."]}, "run_times": {"relaxation_and_ground_state": ["The learned potential PET-OMat, first guess at the structure, which DFT may not use (8 atoms): 8 s on 4 vCPUs (Intel Xeon).", "r²SCAN single point, 12 runs: from 9 s (8 atoms, 432 k-points, light settings) to 93 s (16 atoms, 288 k-points, spin-polarised, light settings) on 4 vCPUs (Intel Xeon), summing to 5.2 min.", "r²SCAN single point, 4 runs (16 atoms, 288 k-points, spin-polarised, light settings): 15 to 21 s each on 16 vCPUs (AMD EPYC), summing to 71 s.", "r²SCAN relaxation (8 atoms, 507 k-points, 6 steps): 26 s on 4 vCPUs (Intel Xeon).", "r²SCAN relaxation (8 atoms, 1,156 k-points, 4 steps): 28 s on 16 vCPUs (Intel Xeon).", "r²SCAN single point with band energies (8 atoms, 588 k-points, bands at 192 k-points): 40 s on 4 vCPUs (Intel Xeon).", "r²SCAN single point with density of states (8 atoms, 300 k-points, 2,400-point k-mesh for the density of states): 29 s on 4 vCPUs (Intel Xeon).", "r²SCAN+SOC single point with density of states (8 atoms, 300 k-points, 2,400-point k-mesh for the density of states): 53 s on 16 vCPUs (Intel Xeon).", "Together these used 68 vCPU-minutes."]}}